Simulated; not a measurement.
{"material": "amorphous Hf₀.₈Al₀.₂O₁.₉ on Si", "family": "amorphous insulators on silicon, germanium and other cubic channels", "design": {"channel": "Si", "host": "Hf", "guest": "Al", "share": 0.2, "nitrogen": 0}, "what": "one periodic stack of amorphous Hf₀.₈Al₀.₂O₁.₉ and Si(001), with two interfaces", "formula": "Al8Hf32O92Si88", "method": "A stack is periodic, with two abrupt interfaces on Si(001), and has no native oxide, interlayer, hydrogen or fixed charge. The insulator has just enough extra anions to take the electrons of the faces' cut bonds. The insulator was melted and quenched between the faces by the learned potential PET-MAD, with every mass set to 25 u, under restraints that keep the channel whole, its back bonds free of anions, the anions apart and the film unpolarised. Then r²SCAN relaxed it for up to about eight steps at one k-point, with the channel's inner planes held, and lined up the two sides by the potentials at their atoms. The insulator's edges are medians over 6 cells of the glass alone, which PET-MAD quenched and r²SCAN relaxed. They are from PBE0 with 1/ε∞ of exact exchange, in one snapshot of PET-MAD's zero-point and 300 K vibrations. The channel's edges are HSE06's at r²SCAN's lattice, with the valence edge raised as spin–orbit coupling raises r²SCAN's. The code is our DFT code, but for the channel's lattice and spin–orbit shift and the glass's ε∞, which are VASP's.", "check_against_measurements": {"summary": "This method failed its check, against internal photoemission from one group on 12 channels and photoemission from seven groups on silicon. Between channels, a change in the insulator's conduction edge over the channel's valence edge was 0.68 eV off (root mean square), where 0.5 was allowed and predicting no change gives 0.70. A change of insulator was 0.69 eV off for electrons, against 0.64, and 0.87 for holes, against 0.92. Without silica, both were about twice as far off as predicting no change. Against internal photoemission, the conduction edges of insulators other than silica lay 0.5 eV too low on silicon, on average, and 0.5 eV too high on germanium. Barriers for holes were 0.7 eV too high on average, and Al₂O₃'s and HfO₂'s on silicon 0.9 to 2.3 eV too high. Nine of the alloy channels weren't compared, SiGe among them. The channel's gap, which the barrier for electrons subtracts, is unchecked, as are the density, the permittivity and the bonds.", "properties": {}}, "caveats": ["The potential feels no long-range field, and it sets where the ions near the interface end up, and so the interface's dipole. Melting eight pairs again in r²SCAN moved their mean barriers by up to 0.7 eV, and the standard errors leave that out.", "A stack has a gap if r²SCAN gives it over 0.3 eV at its one k-point. The others are averaged in, and the mean is unsound if they are the majority.", "By our own rule, a cell is partly crystallised if its cations' strongest Bragg peak is over half a perfect crystal's. Glassy ones have 0.15 to 0.4 of it, and some lie between.", "The hybrid's gaps of these glasses can miss those of real films by about 2 eV either way. Silica's is 9.9 eV against a measured 8.9 (Afanas'ev and Stesmans, 2000)."], "against_photoemission": "This very pair wasn't compared. In the check's HfO₂ on Si, the insulator's conduction edge over the channel's valence edge is 0.65 eV below the median of 3 series of measurements (whose values span 0.1 eV), and the barrier for holes is 1.12 eV above the median of 6 series of measurements (whose values span 0.6 eV). In the check's Hf₀.₉Si₀.₁O₂ on Si, the insulator's conduction edge over the channel's valence edge is 0.25 eV below one group's measured value, and the barrier for holes is 0.63 eV above one group's measured value. This design may miss by another amount.", "this_stack": {"electron_barrier_ev": 1.481, "hole_barrier_ev": 3.792, "r2scan_gap_at_one_k_point_ev": 1.132}, "mean_of_all_stacks": {"electron_barrier_ev": 1.448, "hole_barrier_ev": 3.825, "percent_with_a_gap": 100.0}, "partly_crystallised": false, "strongest_bragg_peak_of_the_cations": 0.231, "mean_atom_of_the_channel_faces": {"bonds_to_insulator_anions": 2.0, "bonds_to_insulator_cations": 0.062, "bonds_along_the_face": 0.0, "share_with_under_four_bonds": 0.0}, "largest_force_left_ev_angstrom": 0.182, "quench_ps": 13.8, "structure_from_learned_potential": {"lattice_angstrom": [[10.88, 0.0, 0.0], [0.0, 10.88, 0.0], [0.0, 0.0, 31.069]], "sites_fractional": [["Si", 0.013, 0.0071, 0.4407], ["Si", 0.2203, 0.2315, 0.4403], ["Si", 0.9916, 0.4662, 0.4472], ["Si", 0.2805, 0.7787, 0.4357], ["Si", 0.4827, 0.9905, 0.4399], ["Si", 0.7779, 0.2638, 0.4412], ["Si", 0.5236, 0.5293, 0.4383], ["Si", 0.7425, 0.7229, 0.4396], ["Si", 0.122, 0.3724, 0.395], ["Si", 0.372, 0.1288, 0.3966], ["Si", 0.126, 0.8748, 0.3948], ["Si", 0.3812, 0.6297, 0.3933], ["Si", 0.6293, 0.3743, 0.3982], ["Si", 0.8784, 0.1232, 0.3957], ["Si", 0.6322, 0.877, 0.3984], ["Si", 0.8853, 0.6139, 0.3984], ["Si", 0.0001, 0.2489, 0.3502], ["Si", 0.2494, 0.0033, 0.3508], ["Si", 0.9996, 0.7467, 0.3523], ["Si", 0.251, 0.5005, 0.3519], ["Si", 0.5007, 0.253, 0.3528], ["Si", 0.7513, 0.9998, 0.3519], ["Si", 0.506, 0.756, 0.3506], ["Si", 0.7532, 0.4981, 0.3521], ["Si", 0.125, 0.125, 0.3064], ["Si", 0.375, 0.375, 0.3064], ["Si", 0.125, 0.625, 0.3064], ["Si", 0.375, 0.875, 0.3064], ["Si", 0.625, 0.125, 0.3064], ["Si", 0.875, 0.375, 0.3064], ["Si", 0.625, 0.625, 0.3064], ["Si", 0.875, 0.875, 0.3064], ["Si", 0.0, 0.0, 0.2626], ["Si", 0.25, 0.25, 0.2626], ["Si", 0.0, 0.5, 0.2626], ["Si", 0.25, 0.75, 0.2626], ["Si", 0.5, 0.0, 0.2626], ["Si", 0.75, 0.25, 0.2626], ["Si", 0.5, 0.5, 0.2626], ["Si", 0.75, 0.75, 0.2626], ["Si", 0.125, 0.375, 0.2189], ["Si", 0.375, 0.125, 0.2189], ["Si", 0.125, 0.875, 0.2189], ["Si", 0.375, 0.625, 0.2189], ["Si", 0.625, 0.375, 0.2189], ["Si", 0.875, 0.125, 0.2189], ["Si", 0.625, 0.875, 0.2189], ["Si", 0.875, 0.625, 0.2189], ["Si", 0.0, 0.25, 0.1751], ["Si", 0.25, 0.0, 0.1751], ["Si", 0.0, 0.75, 0.1751], ["Si", 0.25, 0.5, 0.1751], ["Si", 0.5, 0.25, 0.1751], ["Si", 0.75, 0.0, 0.1751], ["Si", 0.5, 0.75, 0.1751], ["Si", 0.75, 0.5, 0.1751], ["Si", 0.125, 0.125, 0.1313], ["Si", 0.375, 0.375, 0.1313], ["Si", 0.125, 0.625, 0.1313], ["Si", 0.375, 0.875, 0.1313], ["Si", 0.625, 0.125, 0.1313], ["Si", 0.875, 0.375, 0.1313], ["Si", 0.625, 0.625, 0.1313], ["Si", 0.875, 0.875, 0.1313], ["Si", 0.0054, 0.9969, 0.0862], ["Si", 0.2497, 0.2458, 0.0877], ["Si", 0.9964, 0.5033, 0.0869], ["Si", 0.2497, 0.7488, 0.0865], ["Si", 0.5023, 0.0002, 0.0873], ["Si", 0.7544, 0.2429, 0.0879], ["Si", 0.4986, 0.5061, 0.0888], ["Si", 0.7505, 0.7454, 0.0865], ["Si", 0.1221, 0.3729, 0.0461], ["Si", 0.3717, 0.1183, 0.0432], ["Si", 0.125, 0.8673, 0.0404], ["Si", 0.3794, 0.6303, 0.0421], ["Si", 0.6254, 0.3756, 0.0502], ["Si", 0.8798, 0.1183, 0.0419], ["Si", 0.6276, 0.8742, 0.0439], ["Si", 0.87, 0.6207, 0.0396], ["Si", 0.9806, 0.2713, 0.0008], ["Si", 0.2687, 0.9761, 0.997], ["Si", 0.9856, 0.7541, 0.9948], ["Si", 0.2695, 0.4761, 0.0059], ["Si", 0.4836, 0.2715, 0.0084], ["Si", 0.7789, 0.9656, 1.0], ["Si", 0.4858, 0.7775, 0.9978], ["Si", 0.7571, 0.468, 0.9999], ["O", 0.7892, 0.2704, 0.9036], ["O", 0.2764, 0.562, 0.5459], ["O", 0.5814, 0.2083, 0.8678], ["O", 0.2137, 0.8372, 0.6062], ["Hf", 0.4704, 0.4724, 0.5442], ["O", 0.7182, 0.2332, 0.6802], ["Al", 0.0834, 0.7953, 0.8337], ["O", 0.5716, 0.6208, 0.5576], ["O", 0.4102, 0.8337, 0.5585], ["O", 0.5579, 0.7265, 0.9563], ["Hf", 0.8659, 0.6224, 0.6545], ["O", 0.0439, 0.2034, 0.5457], ["O", 0.7393, 0.1552, 0.5791], ["O", 0.453, 0.4864, 0.481], ["O", 0.9167, 0.287, 0.746], ["O", 0.3131, 0.573, 0.7943], ["O", 0.3846, 0.88, 0.4496], ["O", 0.6414, 0.3055, 0.773], ["O", 0.1997, 0.8129, 0.7919], ["Al", 0.1051, 0.0778, 0.5158], ["O", 0.7089, 0.5393, 0.6414], ["O", 0.4691, 0.4987, 0.9172], ["O", 0.1231, 0.113, 0.4575], ["O", 0.8531, 0.7317, 0.5948], ["O", 0.2065, 0.036, 0.9543], ["O", 0.4785, 0.9986, 0.8935], ["O", 0.6591, 0.4532, 0.8664], ["O", 0.8713, 0.3717, 0.9892], ["Hf", 0.5844, 0.3467, 0.9168], ["O", 0.3946, 0.8587, 0.7349], ["Hf", 0.8726, 0.8343, 0.5369], ["O", 0.5047, 0.6604, 0.7261], ["Al", 0.4216, 0.1434, 0.8805], ["O", 0.0742, 0.6531, 0.862], ["O", 0.0352, 0.2358, 0.871], ["Hf", 0.499, 0.8568, 0.6791], ["O", 0.5808, 0.3305, 0.5387], ["O", 0.7017, 0.8897, 0.5472], ["O", 0.5067, 0.4216, 0.7049], ["O", 0.2132, 0.4764, 0.881], ["O", 0.0171, 0.5668, 0.7864], ["Hf", 0.3325, 0.9911, 0.5907], ["O", 0.5931, 0.9305, 0.6298], ["O", 0.8216, 0.1436, 0.8245], ["O", 0.0645, 0.0762, 0.693], ["O", 0.7226, 0.9524, 0.8591], ["O", 0.2446, 0.1388, 0.6179], ["Hf", 0.2384, 0.7427, 0.543], ["O", 0.4846, 0.2146, 0.6536], ["Hf", 0.5733, 0.2582, 0.7151], ["Hf", 0.5773, 0.7882, 0.5779], ["Hf", 0.1756, 0.4004, 0.537], ["O", 0.5168, 0.06, 0.4841], ["O", 0.2324, 0.2948, 0.4867], ["Al", 0.3253, 0.4274, 0.9179], ["O", 0.2368, 0.3088, 0.6798], ["O", 0.7412, 0.1894, 0.4842], ["Hf", 0.5487, 0.897, 0.8483], ["O", 0.9657, 0.4803, 0.9008], ["Hf", 0.2239, 0.0032, 0.8089], ["O", 0.6851, 0.486, 0.954], ["Hf", 0.3393, 0.304, 0.6198], ["Hf", 0.6088, 0.1597, 0.5274], ["Hf", 0.2327, 0.117, 0.6847], ["Hf", 0.8821, 0.5914, 0.8484], ["Hf", 0.7102, 0.3058, 0.8301], ["O", 0.7191, 0.0251, 0.9573], ["O", 0.7654, 0.5886, 0.7953], ["Al", 0.8138, 0.9091, 0.6904], ["O", 0.2231, 0.7372, 0.481], ["Hf", 0.5398, 0.545, 0.661], ["O", 0.9223, 0.801, 0.672], ["Hf", 0.0359, 0.8053, 0.6143], ["Hf", 0.6296, 0.1104, 0.6298], ["Hf", 0.6094, 0.6261, 0.9059], ["Hf", 0.773, 0.0806, 0.9011], ["Hf", 0.3164, 0.6908, 0.7477], ["O", 0.5707, 0.2373, 0.9679], ["O", 0.1714, 0.4072, 0.6064], ["O", 0.8209, 0.7619, 0.4819], ["O", 0.6776, 0.8269, 0.7031], ["O", 0.0576, 0.4815, 0.4941], ["O", 0.8459, 0.0, 0.7376], ["O", 0.9828, 0.9752, 0.4933], ["O", 0.3406, 0.3267, 0.5565], ["O", 0.7792, 0.6741, 0.8884], ["O", 0.5246, 0.7256, 0.8614], ["O", 0.0484, 0.0588, 0.7981], ["Al", 0.4281, 0.0074, 0.753], ["O", 0.2684, 0.1186, 0.8586], ["O", 0.7946, 0.6127, 0.7175], ["O", 0.0467, 0.6862, 0.9537], ["O", 0.9537, 0.2397, 0.6402], ["O", 0.631, 0.6283, 0.4529], ["O", 0.6728, 0.8537, 0.79], ["O", 0.9621, 0.9635, 0.5841], ["O", 0.8074, 0.035, 0.6542], ["O", 0.9397, 0.0272, 0.9073], ["O", 0.9697, 0.4814, 0.6924], ["O", 0.0539, 0.756, 0.5504], ["Hf", 0.1373, 0.4804, 0.6654], ["O", 0.4245, 0.9819, 0.8084], ["Hf", 0.8988, 0.1646, 0.6951], ["O", 0.5421, 0.0704, 0.7229], ["Hf", 0.9227, 0.1422, 0.5897], ["O", 0.2192, 0.5041, 0.9561], ["O", 0.3921, 0.282, 0.9086], ["O", 0.356, 0.974, 0.661], ["O", 0.8787, 0.3949, 0.8206], ["O", 0.1435, 0.3365, 0.7959], ["Hf", 0.112, 0.0783, 0.9017], ["Al", 0.9459, 0.3215, 0.9091], ["Al", 0.0988, 0.5718, 0.9164], ["O", 0.4925, 0.7183, 0.639], ["O", 0.139, 0.9226, 0.8637], ["O", 0.8788, 0.3685, 0.455], ["O", 0.3765, 0.8757, 0.985], ["O", 0.2244, 0.9984, 0.5392], ["O", 0.0496, 0.6221, 0.633], ["O", 0.4963, 0.0929, 0.5789], ["Hf", 0.1686, 0.4994, 0.8191], ["O", 0.9282, 0.8091, 0.8188], ["O", 0.3753, 0.3722, 0.9918], ["Hf", 0.8313, 0.9571, 0.8017], ["O", 0.4437, 0.4618, 0.6161], ["Hf", 0.8887, 0.4804, 0.7538], ["O", 0.0287, 0.2429, 0.9515], ["Hf", 0.6685, 0.7011, 0.7538], ["Hf", 0.9967, 0.2332, 0.8062], ["O", 0.8812, 0.8615, 0.9853], ["O", 0.2857, 0.0845, 0.7491], ["O", 0.2377, 0.5989, 0.7011]]}, "structure_after_r2scan": {"lattice_angstrom": [[10.88, 0.0, 0.0], [0.0, 10.88, 0.0], [0.0, 0.0, 31.069]], "sites_fractional": [["Si", 0.0131, 0.0149, 0.4381], ["Si", 0.2197, 0.2372, 0.4385], ["Si", 0.9888, 0.471, 0.4442], ["Si", 0.2801, 0.784, 0.4338], ["Si", 0.4813, 0.9949, 0.4375], ["Si", 0.7772, 0.2681, 0.4389], ["Si", 0.5215, 0.5345, 0.4361], ["Si", 0.7397, 0.7272, 0.4371], ["Si", 0.1211, 0.3763, 0.3938], ["Si", 0.3707, 0.1327, 0.3955], ["Si", 0.1245, 0.8778, 0.394], ["Si", 0.3789, 0.6332, 0.3921], ["Si", 0.6266, 0.3766, 0.3979], ["Si", 0.8764, 0.1269, 0.394], ["Si", 0.6308, 0.881, 0.3975], ["Si", 0.8837, 0.618, 0.3974], ["Si", 0.0011, 0.2502, 0.3493], ["Si", 0.2495, 0.0049, 0.3502], ["Si", 0.9997, 0.748, 0.3514], ["Si", 0.2514, 0.5017, 0.351], ["Si", 0.5013, 0.254, 0.3519], ["Si", 0.7512, 0.0004, 0.3508], ["Si", 0.5063, 0.7576, 0.3499], ["Si", 0.7527, 0.4986, 0.3517], ["Si", 0.125, 0.125, 0.3064], ["Si", 0.375, 0.375, 0.3064], ["Si", 0.125, 0.625, 0.3064], ["Si", 0.375, 0.875, 0.3064], ["Si", 0.625, 0.125, 0.3064], ["Si", 0.875, 0.375, 0.3064], ["Si", 0.625, 0.625, 0.3064], ["Si", 0.875, 0.875, 0.3064], ["Si", 0.0, 0.0, 0.2626], ["Si", 0.25, 0.25, 0.2626], ["Si", 0.0, 0.5, 0.2626], ["Si", 0.25, 0.75, 0.2626], ["Si", 0.5, 0.0, 0.2626], ["Si", 0.75, 0.25, 0.2626], ["Si", 0.5, 0.5, 0.2626], ["Si", 0.75, 0.75, 0.2626], ["Si", 0.125, 0.375, 0.2189], ["Si", 0.375, 0.125, 0.2189], ["Si", 0.125, 0.875, 0.2189], ["Si", 0.375, 0.625, 0.2189], ["Si", 0.625, 0.375, 0.2189], ["Si", 0.875, 0.125, 0.2189], ["Si", 0.625, 0.875, 0.2189], ["Si", 0.875, 0.625, 0.2189], ["Si", 0.0, 0.25, 0.1751], ["Si", 0.25, 0.0, 0.1751], ["Si", 0.0, 0.75, 0.1751], ["Si", 0.25, 0.5, 0.1751], ["Si", 0.5, 0.25, 0.1751], ["Si", 0.75, 0.0, 0.1751], ["Si", 0.5, 0.75, 0.1751], ["Si", 0.75, 0.5, 0.1751], ["Si", 0.125, 0.125, 0.1313], ["Si", 0.375, 0.375, 0.1313], ["Si", 0.125, 0.625, 0.1313], ["Si", 0.375, 0.875, 0.1313], ["Si", 0.625, 0.125, 0.1313], ["Si", 0.875, 0.375, 0.1313], ["Si", 0.625, 0.625, 0.1313], ["Si", 0.875, 0.875, 0.1313], ["Si", 0.0042, 0.9971, 0.086], ["Si", 0.2501, 0.246, 0.0867], ["Si", 0.9965, 0.502, 0.0864], ["Si", 0.2479, 0.7493, 0.0866], ["Si", 0.4994, 0.0035, 0.0873], ["Si", 0.7531, 0.244, 0.0875], ["Si", 0.4993, 0.5042, 0.0877], ["Si", 0.751, 0.7433, 0.0868], ["Si", 0.1198, 0.3709, 0.0444], ["Si", 0.3713, 0.1204, 0.0404], ["Si", 0.1218, 0.8664, 0.0401], ["Si", 0.3741, 0.6277, 0.0419], ["Si", 0.6249, 0.3729, 0.0474], ["Si", 0.8755, 0.1167, 0.0414], ["Si", 0.6239, 0.8725, 0.0464], ["Si", 0.8689, 0.6175, 0.0384], ["Si", 0.9756, 0.269, 0.9999], ["Si", 0.262, 0.9762, 0.9967], ["Si", 0.983, 0.7534, 0.9941], ["Si", 0.2673, 0.4738, 0.0035], ["Si", 0.4845, 0.2722, 0.0038], ["Si", 0.7739, 0.9591, 0.0019], ["Si", 0.4777, 0.7813, 0.0012], ["Si", 0.7553, 0.4672, 0.9974], ["O", 0.7729, 0.2679, 0.9009], ["O", 0.2722, 0.5704, 0.5433], ["O", 0.5552, 0.2578, 0.8526], ["O", 0.2121, 0.8528, 0.6044], ["Hf", 0.4637, 0.4846, 0.5415], ["O", 0.7159, 0.2414, 0.6772], ["Al", 0.0606, 0.8013, 0.8293], ["O", 0.5646, 0.6354, 0.5542], ["O", 0.4065, 0.8482, 0.5554], ["O", 0.5535, 0.7348, 0.9595], ["Hf", 0.8611, 0.6379, 0.6513], ["O", 0.0372, 0.2161, 0.5438], ["O", 0.7335, 0.1742, 0.5755], ["O", 0.4452, 0.4986, 0.4786], ["O", 0.9343, 0.3022, 0.7415], ["O", 0.3106, 0.5848, 0.7892], ["O", 0.3847, 0.8838, 0.4483], ["O", 0.6814, 0.368, 0.7612], ["O", 0.1879, 0.8188, 0.7899], ["Al", 0.0974, 0.0891, 0.5144], ["O", 0.7005, 0.5579, 0.6396], ["O", 0.4673, 0.514, 0.9093], ["O", 0.1215, 0.1204, 0.4557], ["O", 0.8504, 0.7423, 0.591], ["O", 0.1962, 0.0299, 0.9531], ["O", 0.5132, 0.0442, 0.8879], ["O", 0.6856, 0.4743, 0.865], ["O", 0.8662, 0.3674, 0.9828], ["Hf", 0.5806, 0.3618, 0.9112], ["O", 0.3965, 0.8758, 0.7344], ["Hf", 0.8699, 0.8436, 0.5337], ["O", 0.5043, 0.6809, 0.7212], ["Al", 0.4131, 0.1666, 0.8743], ["O", 0.0405, 0.655, 0.8548], ["O", 0.0188, 0.2379, 0.8704], ["Hf", 0.4934, 0.8651, 0.6769], ["O", 0.573, 0.343, 0.533], ["O", 0.6997, 0.9025, 0.545], ["O", 0.4937, 0.4406, 0.7023], ["O", 0.2073, 0.5105, 0.8776], ["O", 0.0277, 0.5668, 0.7717], ["Hf", 0.3285, 0.0056, 0.5882], ["O", 0.5878, 0.9459, 0.6285], ["O", 0.811, 0.1719, 0.8123], ["O", 0.0604, 0.0866, 0.6864], ["O", 0.7284, 0.9753, 0.8535], ["O", 0.2453, 0.1528, 0.6168], ["Hf", 0.2375, 0.7504, 0.5411], ["O", 0.4855, 0.2306, 0.6529], ["Hf", 0.5751, 0.2852, 0.7129], ["Hf", 0.5724, 0.8017, 0.5749], ["Hf", 0.169, 0.4062, 0.5347], ["O", 0.5146, 0.0674, 0.4813], ["O", 0.2317, 0.3012, 0.4852], ["Al", 0.3194, 0.4471, 0.9123], ["O", 0.2301, 0.3219, 0.6788], ["O", 0.7409, 0.1938, 0.4821], ["Hf", 0.5536, 0.9182, 0.8433], ["O", 0.9557, 0.4778, 0.9022], ["Hf", 0.2085, 0.0085, 0.8089], ["O", 0.6792, 0.4933, 0.9521], ["Hf", 0.3337, 0.3205, 0.6193], ["Hf", 0.604, 0.1718, 0.5237], ["Hf", 0.2287, 0.1307, 0.6837], ["Hf", 0.8488, 0.5818, 0.8532], ["Hf", 0.7074, 0.3237, 0.8215], ["O", 0.7018, 0.0107, 0.9599], ["O", 0.7661, 0.6127, 0.7938], ["Al", 0.81, 0.9289, 0.684], ["O", 0.2225, 0.7445, 0.4796], ["Hf", 0.5316, 0.5625, 0.6584], ["O", 0.9166, 0.8184, 0.6671], ["Hf", 0.0342, 0.8205, 0.6111], ["Hf", 0.6257, 0.1264, 0.6263], ["Hf", 0.6032, 0.6481, 0.9085], ["Hf", 0.748, 0.0801, 0.9054], ["Hf", 0.3072, 0.7081, 0.7451], ["O", 0.565, 0.2458, 0.9599], ["O", 0.1668, 0.4227, 0.6053], ["O", 0.8168, 0.7683, 0.4798], ["O", 0.6748, 0.8486, 0.6997], ["O", 0.0549, 0.4886, 0.4913], ["O", 0.8391, 0.0233, 0.73], ["O", 0.9798, 0.9837, 0.4905], ["O", 0.3349, 0.3381, 0.5559], ["O", 0.7726, 0.6953, 0.8915], ["O", 0.5251, 0.7548, 0.8642], ["O", 0.0368, 0.0745, 0.7949], ["Al", 0.4162, 0.026, 0.7545], ["O", 0.2582, 0.1189, 0.8598], ["O", 0.7929, 0.6361, 0.7146], ["O", 0.0413, 0.6915, 0.9508], ["O", 0.9496, 0.2572, 0.6363], ["O", 0.6296, 0.6319, 0.451], ["O", 0.6605, 0.8788, 0.7854], ["O", 0.9612, 0.9762, 0.5792], ["O", 0.8084, 0.0517, 0.6463], ["O", 0.9194, 0.0383, 0.9094], ["O", 0.9542, 0.4929, 0.686], ["O", 0.0537, 0.7671, 0.5481], ["Hf", 0.127, 0.4956, 0.6634], ["O", 0.4084, 0.9892, 0.8093], ["Hf", 0.8992, 0.1838, 0.6921], ["O", 0.5283, 0.1232, 0.7372], ["Hf", 0.9139, 0.1525, 0.5881], ["O", 0.2148, 0.5034, 0.9538], ["O", 0.381, 0.3004, 0.904], ["O", 0.3561, 0.9898, 0.661], ["O", 0.8814, 0.4091, 0.8168], ["O", 0.1508, 0.3469, 0.8004], ["Hf", 0.0943, 0.0815, 0.9029], ["Al", 0.931, 0.3188, 0.9111], ["Al", 0.0866, 0.5755, 0.9141], ["O", 0.4836, 0.7329, 0.6347], ["O", 0.1141, 0.9284, 0.861], ["O", 0.8769, 0.3731, 0.453], ["O", 0.3714, 0.8773, 0.9839], ["O", 0.2213, 0.0166, 0.5375], ["O", 0.0468, 0.6383, 0.6306], ["O", 0.4929, 0.1069, 0.5765], ["Hf", 0.1604, 0.5188, 0.814], ["O", 0.9219, 0.8391, 0.8059], ["O", 0.3789, 0.3771, 0.9894], ["Hf", 0.8287, 0.9857, 0.7949], ["O", 0.4423, 0.4744, 0.6132], ["Hf", 0.8781, 0.4929, 0.7498], ["O", 0.025, 0.2371, 0.9506], ["Hf", 0.6679, 0.7216, 0.751], ["Hf", 0.9968, 0.2517, 0.8048], ["O", 0.877, 0.8594, 0.9845], ["O", 0.2672, 0.0877, 0.7485], ["O", 0.2341, 0.618, 0.6971]]}, "definitions": "The barrier for holes is the channel's valence edge less the insulator's, and that for electrons is the insulator's conduction edge less the channel's. By our own rule, the glass's valence edge passes over one filled level for every 20 anions, which in oxides usually puts it 0.2 to 0.7 eV under the highest, and with nitrogen can put it further. Its conduction edge passes over up to as many empty levels that are spread over fewer than ten atoms.", "run_times": ["r²SCAN and HSE06 on the channel's crystal in our DFT code (8 atoms): 26 s on 16 vCPUs (Intel Xeon).", "melt, quench and vibrations of the glass with PET-MAD, 6 runs (116 atoms): 1,861 to 2,797 s each on 4 vCPUs (AMD EPYC).", "r²SCAN relaxation of the glass in our DFT code, 6 runs (116 atoms): 190 to 754 s each on 16 vCPUs (AMD EPYC, Intel Xeon).", "levels of the glass in our DFT code, once with HSE06 and twice with dielectric-dependent PBE0, 6 runs (116 atoms): 586 to 992 s each on 16 vCPUs (AMD EPYC, Intel Xeon).", "melt and quench of the insulator on the channel with PET-MAD, 10 runs (220 atoms): 647 to 1,498 s each on 16 vCPUs (AMD EPYC, Intel Xeon).", "r²SCAN relaxation of the stack in our DFT code, 10 runs (220 atoms): 122 to 274 s each on 16 vCPUs (AMD EPYC, Intel Xeon)."]}